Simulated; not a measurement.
{"formula": "La2ZrIr3Ge4", "space_group": "P-4m2", "property": "optical response and colour of a metal", "method": {"name": "r²SCAN", "program": "dft", "known_error": "In our tests on 21 metals, its reflectance near 633 nm missed the measured one by 4 percentage points in the median, but by 19 to 28 in copper, TiN and AuAl₂, and in an earlier test by 38 in VN."}, "notes": ["The spectrum is that of independent particles, without local fields or spin–orbit coupling. The free electrons' damping isn't calculated, but taken as 0.1 eV. The transitions between bands are smeared by 0.1 eV, and their lifetimes, which would smooth peaks and dips, are left out.", "A reflectance is a flat surface's at normal incidence, and the colour is that of its mirror reflection in daylight. They and ε are means over polarisations. The film is free-standing and has that mean ε, and the sunlight is AM1.5G. The sphere is far smaller than the wavelength, and a value for a range is a mean over photon energy. The dip is the lowest clear local minimum from 390 to 750 nm, and its place is only rough.", "r²SCAN misplaces the f levels of La, so the transitions from or to them are unreliable.", "The lowest plasmon is taken as the first energy at which ε₁ rises through zero with an ε₂ under 2, or under 5 if that zero is sharp. The strongest peak of energy loss can lie far higher. Over 8 eV ε₁ often grazes zero, so the plasmon can be many eV wide, and another zero could have counted. Its energy hasn't been tested against measurement."], "structure": {"cell": {"a": 4.27, "c": 10.886}, "sites": [["La", "2g", 0, 0.5, 0.2655], ["Zr", "1a", 0, 0, 0], ["Ir", "1b", 0.5, 0.5, 0], ["Ir", "2g", 0, 0.5, 0.6177], ["Ge", "1c", 0.5, 0.5, 0.5], ["Ge", "1d", 0, 0, 0.5], ["Ge", "2g", 0, 0.5, 0.8463]], "relaxed_in": "r²SCAN", "starting_structure": "a calculated one from the Alexandria database"}, "values": {"unscreened_plasma_energy_of_free_electrons_eV": 3.98, "least_unscreened_plasma_energy_over_polarisations_eV": 2.69, "polarisation_of_plasmon_and_onset": "across c", "lowest_plasmon_eV": 15.9, "interband_onset_eV": null, "reflectance_percent": {"450 nm": 47, "550 nm": 44, "633 nm": 44, "650 nm": 45}, "permittivity_at_633_nm": {"ε1": 2.0, "ε2": 13}, "dip_in_reflectance": {"wavelength_nm": 610, "reflectance_percent": 43}, "interband_ε2": {"0.5 eV": 56, "0.75 eV": 31, "1 eV": 23, "1.25 eV": 18, "1.5 eV": 20, "2 eV": 13, "3 eV": 12, "5 eV": 9.4}, "colour_CIELAB": {"L*": 72, "a*": 0, "b*": -3, "C*": 3}, "sunlight_absorbed_by_an_opaque_piece_percent": 46, "daylight_through_a_10_nm_film_percent": 31, "width_of_hyperbolic_range_eV": 0.0, "absorption_of_a_small_sphere_in_water_um2_per_um3": {"400 to 700 nm": 16, "700 to 1350 nm": 7.1}, "mean_interband_ε2_from_800_to_2500_nm": 27}, "ground_state": {"method": "r²SCAN", "program": "dft", "energy_above_hull_meV_per_atom": 82, "magnetic_order": "none"}, "notes_on_the_results": {"notes": ["The free electrons' plasma energy is 3.98 eV (4.5 across c and 2.7 along c). The plasmon is given for light polarised across c, where the crystal conducts best. That polarisation's ε₁ first rises through zero at 1.82 eV, but with an ε₂ of 12 that is too damped to count as a plasmon. The lowest zero that is sharp, or has little loss, is the plasmon at 15.90 eV.", "For light polarised across c, the ε₂ of the transitions between bands is already over 1 at 0.3 eV, the lowest energy that is looked at, so no onset is given. A clear window, in which it stays under 1 just above the plasmon, is looked for only where the plasmon lies under 5 eV.", "At 633 nm, depending on the polarisation, it reflects 41% across c and 48% along c, a contrast of 7 points.", "The absorption of a small sphere of it in water has no strong, clear peak between 0.5 and 5 eV, but rises to 48 μm² per μm³ by 5 eV. The sphere's plasmon needs ε₁ near −3.5 and a small ε₂.", "From 2.73 eV to 3.32 eV, ε₁ is negative for one polarisation and positive for another, and that is the widest of several such stretches. But to count as hyperbolic it has to be larger in size than ε₂ in both, and no such range is 0.05 eV wide. Within that stretch it comes nearest at 3.00 eV, where ε is −0.66 + 12i across c and 3.2 + 10i along c."]}, "run_times": {"this_property": ["r²SCAN single point with independent-particle optics (10 atoms, 294 k-points, 147-point k-mesh for the optics, 175 bands, k·p interpolation between the k-points): 77 s on 4 vCPUs (Intel Xeon)."]}}